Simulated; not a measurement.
{"formula": "CaBi2Te4", "space_group": "R-3m", "property": "Seebeck coefficient against doping and temperature", "of": {"carriers": "holes"}, "method": {"name": "Boltzmann equation at a constant relaxation time, on HSE06's bands with spin–orbit coupling, as our own script fitted them to its levels and r²SCAN's", "program": "The DFT code and BoltzTraP2 26.3.1", "known_error": "In our tests on five undoped semimetals at 300 K, it had the wrong sign in two, and missed the measured coefficients by 8 to 79 μV/K, while it gave another, Fe₂VAl, a false gap of about 1 eV. In later tests with the DFT code on ScAs and WSi₂, whose bands overlap by over 1 eV, it had the right signs, and missed their small coefficients by up to 7 μV/K. In our tests on 16 doped crystals with gaps under 1 eV in r²SCAN, it missed 66 measured coefficients by 20 μV/K in the median, and nine in ten by under 70. Our checks add no k-points between the lines that a note describes, so a value can occasionally be off by several times what they show, above all where many bands cross near an edge, as in a supercell."}, "notes": ["The undoped values hang on the gap, and the coefficient above all on the assumption that electrons and holes have the same relaxation time. At 300 K they hold only for a perfect crystal, since a real one's defects can outnumber so few carriers.", "Each mass is that of one parabolic band with as many holes and the same conductivity or Seebeck coefficient. Those are of the holes alone, and count the undoped crystal's own among them.", "The values without an axis are for grains of all orientations side by side.", "While one sign of carrier conducts, the coefficient depends on how the relaxation time changes with energy, and not on its length. The second set of values has scattering in proportion to the density of states, which in doped crystals missed measurements by more, nearly always falling short, and sometimes had the wrong sign.", "Doping only moves the Fermi level in the static crystal's bands, which is crude at 10²¹ per cm³. Phonon drag and polarons are left out, and whether the crystal can be so doped or so heated isn't calculated.", "The remaining notes are on the crystal's structure and ground state.", "Without spin–orbit coupling, the gap in r²SCAN+rVV10 of a compound of Pb, Bi or Po can be far wider than the real one, as it is in PbTe and Bi₂Te₃.", "With spin–orbit coupling a gap in r²SCAN+rVV10 is usually too narrow, so it needn't be nearer the real one than the gap without."], "caution": "Some of these results are doubtful; see the notes after them.", "structure": {"cell": {"a": 4.423, "c": 42.693}, "sites": [["Ca", "3a", 0, 0, 0], ["Bi", "6c", 0, 0, 0.4251], ["Te", "6c", 0, 0, 0.1311], ["Te", "6c", 0, 0, 0.2898]], "relaxed_in": "r²SCAN+rVV10", "starting_structure": "a calculated one, made by putting other elements into a structure from the Materials Project or the Crystallography Open Database and relaxing it with the learned potential PET-OMat"}, "values": {"net_doping_per_cm3": [1e+18, 1e+19, 1e+20, 1e+21], "seebeck_coefficient_microvolt_per_K": {"300 K": [322, 186, 70, 17], "600 K": [-46, 216, 126, 46], "900 K": [-60, 42, 164, 76]}, "seebeck_coefficient_with_scattering_by_density_of_states_microvolt_per_K": {"300 K": [171, 59, 33, -4], "600 K": [-147, -6, 48, -12], "900 K": [-104, -97, 34, -11]}, "seebeck_coefficient_by_axis_microvolt_per_K": {"a": {"300 K": [322, 185, 67, 15], "600 K": [-48, 213, 123, 42], "900 K": [-65, 36, 159, 70]}, "c": {"300 K": [322, 209, 117, 30], "600 K": [-19, 272, 180, 72], "900 K": [32, 148, 227, null]}}, "conductivity_over_relaxation_time_1e18_per_ohm_m_s": {"300 K": [0.11, 0.83, 5.0, 19], "600 K": [0.43, 0.67, 4.4, 20], "900 K": [1.2, 1.2, 3.9, 19]}, "conductivity_over_relaxation_time_by_axis_1e18_per_ohm_m_s": {"a": {"300 K": [0.16, 1.2, 7.2, 26], "600 K": [0.61, 0.96, 6.3, 26], "900 K": [1.8, 1.7, 5.4, 25]}, "c": {"300 K": [0.01, 0.078, 0.77, 7.1], "600 K": [0.057, 0.091, 0.82, 7.3], "900 K": [0.18, 0.19, 0.83, 7.5]}}, "undoped_seebeck_coefficient_microvolt_per_K": {"300 K": -157, "600 K": -99, "900 K": -71}, "undoped_seebeck_coefficient_with_scattering_by_density_of_states_microvolt_per_K": {"300 K": -254, "600 K": -148, "900 K": -103}, "undoped_seebeck_coefficient_by_axis_microvolt_per_K": {"a": {"300 K": -154, "600 K": -100, "900 K": -75}, "c": {"300 K": -220, "600 K": -76, "900 K": 18}}, "undoped_conductivity_over_relaxation_time_1e18_per_ohm_m_s": {"300 K": 0.038, "600 K": 0.46, "900 K": 1.3}, "undoped_conductivity_over_relaxation_time_by_axis_1e18_per_ohm_m_s": {"a": {"300 K": 0.054, "600 K": 0.66, "900 K": 1.8}, "c": {"300 K": 0.0047, "600 K": 0.061, "900 K": 0.18}}, "undoped_carriers_of_each_sign_per_cm3": {"300 K": 9.4e+16, "600 K": 2e+18, "900 K": 8.5e+18}, "fermi_level_below_the_valence_band_top_eV": {"300 K": [-0.03, 0.03, 0.14, 0.45], "600 K": [-0.11, -0.03, 0.12, 0.44], "900 K": [-0.13, -0.09, 0.08, 0.42]}, "conductivity_mass_in_electron_masses": {"300 K": [0.27, 0.34, 0.56, 1.4], "600 K": [0.47, 0.49, 0.63, 1.4], "900 K": [0.63, 0.64, 0.75, 1.4]}, "seebeck_mass_in_electron_masses": {"300 K": [0.31, 0.39, 0.51, 0.55], "600 K": [0.46, 0.48, 0.52, 0.77], "900 K": [0.52, 0.53, 0.56, 0.88]}, "highest_power_factor_over_relaxation_time_1e10_W_per_m_K2_s": {"300 K": 3.4, "600 K": 7.3, "900 K": 11}, "doping_at_that_power_factor_per_cm3": {"300 K": 3e+19, "600 K": 7e+19, "900 K": 1e+21}, "seebeck_coefficient_at_that_power_factor_microvolt_per_K": {"300 K": 126, "600 K": 150, "900 K": 76}, "with_a_coefficient_of_at_least_100_microvolt_per_K": {"highest_power_factor_over_relaxation_time_1e10_W_per_m_K2_s": {"900 K": 11}, "doping_at_that_power_factor_per_cm3": {"900 K": 2e+20}, "seebeck_coefficient_at_that_power_factor_microvolt_per_K": {"900 K": 137}}, "gap_of_these_bands_eV": 0.16}, "ground_state": {"method": "r²SCAN+rVV10", "program": "dft", "energy_above_hull_meV_per_atom": 23, "magnetic_order": "none"}, "notes_on_the_results": {"notes": ["The bands are r²SCAN's, corrected by a fit to HSE06's own levels at 38 k-points. Near the edges the fit misses a point that is left out of it by about 5 meV, on average.", "The bands have a gap of 0.16 eV, against a gap of 0.05 eV in r²SCAN with spin–orbit coupling. HSE06 was made self-consistent on a thin k-mesh, which can widen a narrow gap by about 0.05 eV.", "The sums count the calculated bands' states within 1.2 eV of the band edges, with BoltzTraP2's limit on the Fermi function's argument (fd._FD_XMAX) set to 60. For the second set, our script finds the mean squared velocity at each energy in bins of 0.005 meV, on up to eight randomly shifted k-meshes.", "BoltzTraP2 interpolated the bands from 625 k-points that symmetry leaves distinct, and misses further points near the edges by about 1 meV. The crystal's lattice planes lie up to 14.2 Å apart, so each k-point near a band edge was put on a line of 16 across the zone, at right angles to those planes. As a check, the sums were repeated with lines of half as many, and with a Fourier series that is smoother from one line to the next, and on a coarser mesh of the interpolated bands, each time with other random shifts. That changes the given tables of Seebeck coefficients and conductivities by 5% or less, with a coefficient's size taken as at least 86 μV/K and at most 500. Any that it changes by over 5%, or doesn't give, is null, as is an axis's coefficient wherever its conductivity is. So is any mass or power factor that rests on one, or itself changes by over 10%, or whose best doping isn't settled.", "The undoped crystal's own electrons and holes change the coefficient by 10 μV/K or more up to 10¹⁸ per cm³ at 300 K, up to 10¹⁹ at 600 K and up to 10²⁰ at 900 K, and the second set's often at heavier doping and lower temperature too. Those values, of which some even have their sign reversed, hang on the gap, and on giving electrons and holes the same relaxation time.", "The highest power factor is sought among the dopings of 10¹⁷ to 10²¹ per cm³ that give the coefficient the carriers' own sign, and leave the Fermi level within 0.5 eV of the gap. At 900 K it is still rising at one of those limits. At 900 K its coefficient is under 100 μV/K in size, so the carriers' own conduction of heat would leave a poor thermoelectric."]}, "run_times": {"this_property": ["r²SCAN single point, 2 runs (7 atoms): 4 s (49 k-points) and 9 s (169 k-points) on 4 vCPUs.", "r²SCAN single point with band energies (7 atoms, 49 k-points, bands at 41 k-points): 3 s on one H100 GPU.", "r²SCAN single point with band energies (7 atoms, 49 k-points, bands at 4 k-points): 9 s on 4 vCPUs (Intel Xeon Platinum 8259CL).", "r²SCAN+SOC single point with band energies, 4 runs (7 atoms, 49 k-points): from 9 s (bands at 17 k-points) to 31 s (bands at 41 k-points) on 16 vCPUs (Intel Xeon), summing to 72 s.", "r²SCAN+SOC single point with band energies, 2 runs (7 atoms, 49 k-points): 13 s (bands at 6 k-points) and 24 s (bands at 4 k-points) on 4 vCPUs (Intel Xeon).", "Gaussian-process model of a hybrid's correction to the bands, 3 runs: 1 s each on 4 vCPUs (Intel Xeon), summing to 3 s.", "HSE06+SOC single point with band energies, 2 runs (7 atoms, 16 k-points, light settings): 2.0 min (bands at 19 k-points) and 2.7 min (bands at 15 k-points) on 16 vCPUs (Intel Xeon).", "r²SCAN+SOC single point with band energies, 4 runs (7 atoms, 49 k-points): from 81 s (bands at 132 k-points) to 90 s (bands at 131 k-points) on 16 vCPUs (Intel Xeon), summing to 5.6 min.", "BoltzTraP2, band interpolation and Boltzmann transport, 4 runs (7 atoms, 7 bands): from 22 s to 41 s (both of those: 625 irreducible k-points) on 4 vCPUs (AMD EPYC), summing to 1.9 min.", "Together these used 3.3 vCPU-hours and 3 s of an H100."]}}